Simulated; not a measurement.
{"formula": "TbScO3", "space_group": "Pnma", "property": "relaxed structure and ground state", "method": {"name": "optB88-vdW", "program": "VASP 6.6.1", "in_general": "The crystal is relaxed with density functional theory in VASP, a plane-wave PAW code, using optB88-vdW, a nonlocal van der Waals functional, with spin. DFT starts from a learned potential's guess (PET-MAD or PET-OMat) where that lies near the starting structure, and from the starting structure too where the guess goes far. A few collinear magnetic orders are tried wherever a moment survives, and the relaxation keeps the starting symmetry unless such an order lowers it. All this is at 0 K, for perfectly ordered crystals, without zero-point energy, spin–orbit coupling or a Hubbard U. VASP gives the energies, forces and stresses, and our own optimiser moves the atoms and the cell, with the stress corrected for the finite cutoff.", "caveats": ["Holding 4f in the core can leave false steps in formation energy against La and Lu, which keep it in the valence. We haven't measured them in optB88-vdW. A frozen 4f shell overstates the lanthanides' contraction. In our r²SCAN tests against measured cells, insulators' volumes were typically 2% too large with Pr or Nd and 1 to 2% too small with Dy to Tm, against 0.5% too large with Y, La or Lu.", "Tb's filled 4f level can really lie above the anions' bands, and narrow the gap greatly. Tb₂O₃'s measured optical gap is 3.8 eV (quoted by Gillen et al., arXiv:1208.0503), while in our test HSE06 gave 5.1 with that shell frozen.", "Our PAW files hold the 4f electrons of Tb in the core, as those of a trivalent ion, so its 4f moments and levels are left out unless a method treats that shell by name."]}, "notes": ["Tb is calculated as trivalent, with its 4f electrons held in the core, so their moment and levels are left out."], "values": {"volume_Å3_per_atom": 12.42, "density_g_per_cm3": 6.74, "formation_energy_eV_per_atom": -3.86, "band_gap_eV": 4.49, "least_direct_gap_eV": 4.49, "magnetic_order_without_4f_moments": "none"}, "structure": {"cell": {"a": 5.749, "b": 7.926, "c": 5.45}, "sites": [["Tb", "4c", 0.0635, 0.25, 0.4809], ["Sc", "4a", 0, 0, 0], ["O", "4c", 0.4471, 0.25, 0.6263], ["O", "8d", 0.1941, 0.5656, 0.691]], "relaxed_in": "optB88-vdW", "starting_structure": "a measured one from the Crystallography Open Database", "before_relaxation": {"space_group": "Pnma", "cell": {"a": 5.729, "b": 7.917, "c": 5.465}, "sites": [["Tb", "4c", 0.0595, 0.25, 0.4836], ["Sc", "4a", 0, 0, 0], ["O", "4c", 0.4449, 0.25, 0.6202], ["O", "8d", 0.2007, 0.5564, 0.6918]]}}, "measured": ["Measured at an unlisted temperature: a = 5.729 Å, b = 7.917 Å and c = 5.465 Å (Liferovich and Mitchell, Journal of Solid State Chemistry 177, 2188, 2004; COD 1534045). The relaxed volume is 0.2% larger. In the measured cell, the relaxed fractional coordinates put every atom within 0.09 Å of its measured place."], "notes_on_the_results": {"notes": ["Relaxed TbScO₃: space group Pnma, 20 atoms in the primitive cell, 12.42 Å³ per atom, 6.74 g/cm³", "Neighbours: Tb has 8 O at 2.24 to 2.85 Å [1 more O at 3.38 Å]. Sc has 6 O (2 at 2.09, 2 at 2.11 and 2 at 2.12 Å) [ScO₆ octahedron]. O1 has 2 Sc at 2.12 Å and 2 Tb at 2.24 and 2.34 Å. O2 has 2 Sc at 2.09 and 2.11 Å and 3 Tb (1 at 2.28, 1 at 2.56 and 1 at 2.85 Å). The shortest Tb–Sc distance is 3.20 Å, Tb–Tb 3.82 Å and Sc–Sc 3.96 Å.", "Formation energy: −3.860 eV per atom, from hcp Tb (space group P6_3/mmc), hcp Sc (space group P6_3/mmc) and O₂ molecules.", "Holding 4f in the core can leave false steps in formation energy against La and Lu, which keep it in the valence. We haven't measured them in optB88-vdW. A frozen 4f shell overstates the lanthanides' contraction. In our r²SCAN tests against measured cells, insulators' volumes were typically 2% too large with Pr or Nd and 1 to 2% too small with Dy to Tm, against 0.5% too large with Y, La or Lu. Tb's filled 4f level can really lie above the anions' bands, and narrow the gap greatly. Tb₂O₃'s measured optical gap is 3.8 eV (quoted by Gillen et al., arXiv:1208.0503), while in our test HSE06 gave 5.1 with that shell frozen.", "Magnetism: no moments survive from a start with parallel spins. Tb's 4f moment is left out, since its 4f electrons are held in the core.", "Band gap (optB88-vdW): 4.49 eV, direct, at Γ."]}, "run_times": {"this_calculation": ["VASP, optB88-vdW single point, 2 runs (20 atoms): 68 s (24 k-points, spin-polarised, light settings) and 2.2 min (90 k-points) on 32 vCPUs.", "The learned potential PET-OMat, finite-difference Hessian to precondition DFT's relaxation (20 atoms): 13 s on 4 vCPUs (AMD EPYC).", "VASP, optB88-vdW relaxation (20 atoms, 24 k-points, 3 steps): 2.6 min on 32 vCPUs (AMD EPYC).", "VASP, optB88-vdW single point with band energies (20 atoms, 36 k-points, bands at 74 k-points): 6.6 min on 32 vCPUs (AMD EPYC).", "Together these used 6.7 vCPU-hours."]}}